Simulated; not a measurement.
{"formula": "Cu2AlBSe4", "space_group": "I-4", "property": "point defect", "of": {"defect": "Be on B's site"}, "method": {"name": "HSE06 supercell at one k-point, with the atoms held where r²SCAN left them after a search in PBEsol, and corrected for its size", "program": "VASP 6.6.1, with our DFT code for the band gap and the permittivities, and pydefect 0.10.1 for the correction"}, "notes": ["Only the nearest neighbours are listed, so longer bonds may be left out.", "The remaining notes are on the crystal's structure and ground state.", "r²SCAN puts Cu's and Ag's filled d levels too high, so such a compound's gap is typically 0.6 to 1.1 eV too narrow, and can close."], "caution": "Some of these results are doubtful; see the notes after them.", "values": {"host_band_gap_eV": 2.64, "stable_charges": [0, -1], "transition_levels": [{"charges": "0/-1", "above_valence_band_eV": null, "below_conduction_band_eV": null}]}, "structure": {"cell": {"a": 5.424, "c": 10.442}, "sites": [["Cu", "2a", 0, 0, 0], ["Cu", "2c", 0, 0.5, 0.25], ["Al", "2b", 0, 0, 0.5], ["B", "2d", 0, 0.5, 0.75], ["Se", "8g", 0.222, 0.2754, 0.8645]], "relaxed_in": "r²SCAN", "starting_structure": "a calculated one from the Open Quantum Materials Database"}, "ground_state": {"method": "r²SCAN", "program": "our DFT code", "energy_above_hull_meV_per_atom": 35, "magnetic_order": "none"}, "notes_on_the_results": {"notes": ["Charges from +3 to −1 were calculated, in a supercell of 48 atoms whose images lie 10.0 Å apart. There, at one mean-value k-point, away from Γ, VASP relaxed 14 defect structures with PBEsol, and then, with r²SCAN, the best at each charge that the defect held. A relaxation stops, often at its first step in the second functional, once it is predicted to gain under 4 meV more in the first or 8 meV in the second, and that gain is counted. One that runs out of steps may have up to 50 meV left. The size correction (after Kumagai and Oba) uses a static permittivity of 9.5.", "VASP then ran HSE06 on three of the defect's structures and on the perfect cell, with the atoms held. Those are the states that were stable in r²SCAN or might become so, and the hybrid hasn't tested any other charge. The valence-band top is the perfect cell's highest level, moved by r²SCAN's step from its k-point to the true top, and the gap of 2.6 eV is HSE06's by our DFT code.", "A carrier is widely spread in the hybrid. In so small a cell its exchange with itself and the size correction then make its level too deep, so that isn't settled. In our tests such acceptors came out 0.15 to 0.35 eV deeper than measured.", "As the Fermi level rises through the gap, the defect's charge goes from 0 to −1. (0/−1) isn't settled, and came out 0.21 eV above the valence-band top and 2.43 eV below the conduction-band bottom. No positive state was found to be stable in the gap (though the crossing (+1/0) lies only 0.12 eV inside the valence band).", "Counting from the valence-band top, the study from r²SCAN's energies, in the same gap, has (0/−1) shallow, about 0.099 eV from the valence-band top by a hydrogen-like model.", "At a charge of −1, it has 4 Se at 2.21 Å, where B had 4 Se at 2.09 Å. At a charge of 0, with one unpaired electron, it has 4 Se at 2.22 Å, where B had 4 Se at 2.09 Å.", "At a charge of 0 a carrier has a wide orbital, which in so small a cell gains up to 0.14 eV too much by exchange with itself, so it may be bound that much less.", "HSE06 often makes so wide a gap too narrow, by a few tenths of an eV or, in the widest, by over 2 eV, so levels may lie further from one edge or both than is given, and one just inside the true gap may be missed."], "on_the_method": {"known_error": "Only two deep acceptors' levels were checked, which were 0.06 and 0.13 eV deeper than measured."}}, "run_times": {"this_property": ["Our DFT code, r²SCAN single point (8 atoms, 75 k-points): 7 s on 4 vCPUs (AMD EPYC).", "Our DFT code, HSE06 single point with band energies (8 atoms, 75 k-points, bands at 3 k-points): 53 s on 16 vCPUs (AMD EPYC).", "Our DFT code, r²SCAN single point with band energies (8 atoms, 128 k-points, bands at 4 k-points): 8 s on 4 vCPUs (AMD EPYC).", "Our DFT code, r²SCAN DFPT Γ-point phonons, permittivity and Born charges with their ground state (8 atoms, 5×5×5 k-mesh, further k-points of its own for the field's response): 35 s on 16 vCPUs (AMD EPYC).", "pydefect, finite-size charge corrections, 18 runs: 2 s each on 4 vCPUs (AMD EPYC), summing to 36 s.", "Its runs, timed or not, include those on the perfect crystal, and the semilocal search for the defect's structures."]}}